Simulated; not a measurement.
{"formula": "La4RhSn", "space_group": "C2/c", "property": "orbital make-up of the electronic states", "method": {"name": "r²SCAN, with Löwdin's projections of the states", "program": "our DFT code", "known_error": "In our tests on 61 crystals, our DFT code and VASP agreed within 0.05 eV on a centre and 1 point on a share nine times in ten, but another choice of orbitals often changes a share by 10 to 60% of itself, and typically moves a centre by 0.1 eV, or by 0.3 for an early metal's d and 0.7 for a metal's p."}, "notes": ["Our DFT code projects the states on free atoms' orbitals, made orthogonal by Löwdin's method, and our own script averages over energy, so counts and shares are approximate.", "A shell's centre is the mean energy of the middle 80% of its filled states, over all its element's atoms, and its marks are the means around their 10% and 90% points. Its count includes its share of the bonds, so a formally empty shell has one too.", "Energies are from the Fermi level, and states are counted down to −12 eV, or −17 for La 5d, Sn 5s and Sn 5p. A shell may have gaps between its marks, so its centre is a mean and needn't be a level. Weight in a distant band can pull a mark far out, and the centre too.", "Densities of states are of both spins, and are converged to about 5%, except beside narrow peaks and in dips. Those at the Fermi level are averaged over about 0.1 eV, so beside a steep edge they take in its tail.", "The rest of the states lies in shells that aren't named, such as most elements' outer s, or in no orbital, as between the atoms. Most metals' empty p shells aren't projected on, so their neighbours' counts and shares take in part of that weight.", "The d shell of La is wide enough to take in part of the neighbours' states, so its weight in the filled states and at the Fermi level can be too high.", "The f shell of La is empty in the free atom, so its count is mixed in from other states, and its weight in the filled states and at the Fermi level depends much on the projection.", "These states are calculated without spin–orbit coupling, which would split Sn 5p."], "values": {"filled_shells": {"La 5d": {"electrons_per_atom": 2.2, "centre_eV": -1.66, "lower_mark_eV": -3.8, "upper_mark_eV": -0.3}, "La 4f": {"electrons_per_atom": 0.2, "centre_eV": -1.59, "lower_mark_eV": -3.3, "upper_mark_eV": -0.2}, "Rh 4d": {"electrons_per_atom": 8.2, "centre_eV": -3.01, "lower_mark_eV": -3.5, "upper_mark_eV": -2.4}, "Sn 5s": {"electrons_per_atom": 1.4, "centre_eV": -7.08, "lower_mark_eV": -7.3, "upper_mark_eV": -6.6}, "Sn 5p": {"electrons_per_atom": 2.9, "centre_eV": -1.76, "lower_mark_eV": -2.7, "upper_mark_eV": -0.8}}, "states_at_the_fermi_level_per_eV_per_atom": 0.79, "mean_states_per_eV_per_atom_in_ranges_from_the_fermi_level": {"−1.5 to 0 eV": 0.69, "−0.3 to 0 eV": 0.73, "0 to 0.3 eV": 0.86, "0 to 1.5 eV": 1.41}, "shares_at_the_fermi_level_percent": {"La 5d": 70, "La 4f": 9, "Sn 5p": 5, "Rh 4d": 3, "the rest": 13}, "states_at_the_fermi_level_per_eV_per_atom_of_its_element": {"La 5d": 0.83, "La 4f": 0.1, "Rh 4d": 0.15, "Sn 5s": 0.021, "Sn 5p": 0.23}}, "structure": {"cell": {"a": 16.003, "b": 6.004, "c": 8.237, "beta": 105.41}, "sites": [["La", "8f", 0.0785, 0.1451, 0.936], ["La", "8f", 0.1768, 0.3779, 0.6348], ["Rh", "4c", 0.25, 0.25, 0], ["Sn", "4e", 0, 0.356, 0.25]], "relaxed_in": "r²SCAN", "starting_structure": "a calculated one from the Alexandria database"}, "ground_state": {"method": "r²SCAN", "program": "our DFT code", "energy_above_hull_meV_per_atom": 94, "magnetic_order": "none"}, "notes_on_the_results": {"notes": ["Within 1.5 eV of the Fermi level the density of states, per eV and atom and averaged over about 0.1 eV, is highest (2.31) at the upper end of that range. Within 1.5 eV of the Fermi level it is lowest (0.39) at −1.35 eV."]}, "run_times": {"this_property": ["Our DFT code, r²SCAN single point with density of states (12 atoms, 245 k-points, 1,296-point k-mesh for the density of states): 4.8 min on 16 vCPUs (Intel Xeon)."]}}